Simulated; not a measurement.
{"formula": "Cs2Pd2Au", "space_group": "R-3m", "property": "plasma frequency and Fermi velocity", "method": {"name": "r²SCAN+rVV10", "program": "The DFT code and BoltzTraP2 26.3.1", "known_error": "In our tests on 28 metals, its plasma frequencies missed the measured ones by 13% in the median and were mostly too high, most of all in the magnets Fe and FeSn, at 1.7 and 2.6 times the measured."}, "notes": ["BoltzTraP2 interpolated the bands from 776 irreducible k-points. The sums over the Fermi surface are at 300 K, without spin–orbit coupling. The plasma frequency is Drude's, unscreened. All electrons are taken to have one mean free path λ, which isn't calculated. Correlations that make electrons heavier are left out.", "These are the figures of the magnetic order that is given, and can change much with that order."], "caution": "The crystal's structure or ground state is in some doubt; see the notes after the results.", "values": {"plasma_frequency_eV": 3.6, "rms_fermi_velocity_1e5_m_per_s": 6.0, "resistivity_times_mean_free_path_1e-16_ohm_m2": 25.7, "lowest_plasma_frequency_eV": 1.58, "highest_plasma_frequency_eV": 4.27, "resistivity_times_mean_free_path_along_best_axis_1e-16_ohm_m2": 18.7, "resistivity_times_mean_free_path_along_worst_axis_1e-16_ohm_m2": 106, "spin_polarisation_of_current_percent": 2}, "structure": {"cell": {"a": 4.651, "c": 32}, "sites": [["Cs", "6c", 0, 0, 0.4209], ["Pd", "6c", 0, 0, 0.3255], ["Au", "3a", 0, 0, 0]], "relaxed_in": "r²SCAN+rVV10", "starting_structure": "a calculated one from the Alexandria database"}, "ground_state": {"method": "r²SCAN+rVV10", "program": "dft", "energy_above_hull_meV_per_atom": 1, "magnetic_order": "ferromagnetic", "kind_of_order_is_decided_in_this_method": false}, "notes_on_the_results": {"notes": ["The plasma frequency is 4.27 eV in the ab plane and 1.58 along c, with a root mean square of 3.60.", "The resistivity times λ is 18.7 × 10⁻¹⁶ Ω m² in the ab plane and 106 along c, with a harmonic mean of 25.7.", "The mean plasma frequency is 2.58 eV for the majority spin and 2.52 eV for the minority spin, which add in squares. In these sums the two spins have 0.31 and 0.24 states per eV and atom, with root-mean-square velocities of 5.74 and 6.31 × 10⁵ m/s. With one relaxation time, the current's spin polarisation is 2%, in favour of the majority spin.", "The remaining notes are on the crystal's structure and ground state.", "The magnetic order is undecided, since the lowest states are too close to rank with confidence. DFT often gives a metal weak moments that the real one lacks, so this one's may not be real."]}, "run_times": {"this_property": ["r²SCAN+rVV10 single point with band energies, 7 runs (5 atoms, 512 k-points, spin-polarised): from 7 s (bands at 49 k-points) to 16 s (bands at 112 k-points) on 16 vCPUs, summing to 88 s.", "BoltzTraP2, band interpolation and Boltzmann transport, 4 runs (5 atoms, 6 bands): from 7 s (112 irreducible k-points) to 11 s (306 irreducible k-points) on 4 vCPUs (AMD EPYC), summing to 36 s.", "Together these used 26 vCPU-minutes."]}}